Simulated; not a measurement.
{"formula": "ErCr6Ge6", "space_group": "Amm2", "property": "magnetic ground state among collinear orders", "method": {"name": "r²SCAN", "program": "our DFT code", "known_error": "On metals of V to Ni other than oxides and halides in our tests, it told rightly whether a magnet has a net moment or is an antiferromagnet in 82 of 96, made strong magnets' net moments 14% too large on average, and gave moments to 13 of 22 that have no magnetic order. Its competing phases and elements may have used one too. Put on one zero, their energies agreed within 0.13 meV per atom in nine of ten, but about one magnetic run in fifty ended in another state."}, "notes": ["The moments are spins alone, and a site's is that within a sphere whose radius is about 0.4 of its atom's shortest bond.", "A label such as Cr1 counts that element's sites, in the structure's order.", "Er is calculated as trivalent, with its 4f electrons held in the core, so their moment and levels are left out. Its PAW file is pslibrary's, regenerated with an added f projector that was set by agreement with VASP.", "r²SCAN puts the magnetic metals Cr, Fe and Co too low in energy beside many of their compounds, so one that has been made can seem unstable, most of all where that element is among its competing phases.", "r²SCAN can give a metal moments that are too large, or that the real one lacks, and can choose the wrong order.", "r²SCAN's large moments on Cr made several metals' volumes over 5% too large in our tests."], "caution": "Some of these results are doubtful; see the notes after them.", "values": {"magnetic_order_without_4f_moments": "antiferromagnetic", "kind_of_order_is_decided_in_this_method": true, "net_moment_without_4f_moments_μB_per_formula_unit": 0.0, "site_moments_without_4f_moments_μB": {"Er": [0.04, -0.04], "Cr1": [2.77, -2.77], "Cr2": [2.71, -2.71], "Ge2": [0.04, -0.04], "Ge3": [0.04, -0.04], "Ge1": [0.05, -0.05]}, "list_of_orders": [{"order": "the ground state's order (spins opposed in 2/3 of the Cr–Cr pairs at 2.66 Å, none at 4.12 Å, none at 4.15 Å and 1/3 at 4.61 Å)", "energy_meV_per_magnetic_atom": -268}, {"order": "spins opposed in 2/3 of the Cr–Cr pairs at 2.66 Å, none at 4.12 Å, all at 4.15 Å and 1/3 at 4.61 Å", "energy_meV_per_magnetic_atom": -244}, {"order": "spins opposed in 2/3 of the Cr–Cr pairs at 2.66 Å, none at 4.12 Å, none at 4.15 Å and 2/3 at 4.61 Å", "energy_meV_per_magnetic_atom": -238}, {"order": "spins opposed in 2/3 of the Cr–Cr pairs at 2.66 Å, all at 4.12 Å, none at 4.15 Å and 1/3 at 4.61 Å", "energy_meV_per_magnetic_atom": -202}, {"order": "parallel spins", "energy_meV_per_magnetic_atom": 0}]}, "structure": {"cell": {"a": 8.273, "b": 9.334, "c": 5.265}, "sites": [["Er", "2a", 0, 0, 0], ["Cr", "4c", 0.2526, 0, 0.4786], ["Cr", "8f", 0.2503, 0.2437, 0.2609], ["Ge", "4c", 0.3462, 0, 0.9788], ["Ge", "4d", 0, 0.1618, 0.5073], ["Ge", "4e", 0.5, 0.1646, 0.5134]], "relaxed_in": "r²SCAN", "starting_structure": "a calculated one from the Materials Project"}, "ground_state": {"method": "r²SCAN", "program": "our DFT code", "energy_above_hull_meV_per_atom": 6}, "notes_on_the_results": {"notes": ["By their coarse meshes of k-points, the list's energies can be several meV off.", "The crystal's relaxation began in space group P6/mmm with 13 atoms in the primitive cell, and didn't keep that symmetry.", "Spins are opposed in all of the Cr1–Cr2 pairs at 2.55 Å and in all of the Cr2–Cr2 pairs at 2.64 Å. The spins form (001) layers 1.1 to 1.5 Å apart, two up and two down. In the usual hexagonal axes of the undistorted crystal, they are (110) layers.", "This is the lowest state found from 31 collinear starts. The list's distances and energies, per Cr, are from rougher runs with fewer k-points, on one structure close to the final one. With the two compared states relaxed and with the full k-points, this state lies 251 meV per Cr below the state without moments. The list leaves out further states, from −197 up.", "By our own fit to the orders' energies, the Cr–Cr pairs at 2.66 Å favour opposed spins, yet this order has 1/3 of them parallel. So a non-collinear order, which this search leaves out, is likely to be lower."]}}